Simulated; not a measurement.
{"formula": "Dy6Zn23", "space_group": "Fm-3m", "property": "optical response and colour of a metal", "method": {"name": "r²SCAN", "program": "our DFT code", "known_error": "In our tests on 21 metals, its reflectance near 633 nm missed the measured one by 4 percentage points in the median, but by 19 to 28 in copper, TiN and AuAl₂, and in an earlier test by 38 in VN."}, "notes": ["The spectrum is that of independent particles, without local fields or spin–orbit coupling. The free electrons' damping isn't calculated, but taken as 0.1 eV. The transitions between bands are smeared by 0.1 eV, and their lifetimes, which would smooth peaks and dips, are left out.", "A reflectance is a flat surface's at normal incidence, and the colour is that of its mirror reflection in daylight. They and ε are means over polarisations. The film is free-standing and has that mean ε, and the sunlight is AM1.5G. The sphere is far smaller than the wavelength, and a value for a range is a mean over photon energy. The dip is the lowest clear local minimum from 390 to 750 nm, and its place is only rough.", "The 4f electrons of Dy are held in the core, so every transition from or to them is missing.", "The lowest plasmon is taken as the first energy at which ε₁ rises through zero with an ε₂ under 2, or under 5 if that zero is sharp. The strongest peak of energy loss can lie far higher. Over 8 eV ε₁ often grazes zero, so the plasmon can be many eV wide, and another zero could have counted. Its energy hasn't been tested against measurement.", "The remaining notes are on the crystal's structure and ground state.", "Dy is calculated as trivalent, with its 4f electrons held in the core, so their moment and levels are left out. Its PAW file is pslibrary's, regenerated with an added f projector that was set by agreement with VASP."], "structure": {"cell": {"a": 12.531}, "sites": [["Dy", "24e", 0.2921, 0, 0], ["Zn", "4a", 0, 0, 0], ["Zn", "24d", 0, 0.25, 0.25], ["Zn", "32f", 0.1234, 0.1234, 0.1234], ["Zn", "32f", 0.3278, 0.3278, 0.3278]], "relaxed_in": "r²SCAN", "starting_structure": "a calculated one from the Materials Project"}, "values": {"unscreened_plasma_energy_of_free_electrons_eV": 3.28, "lowest_plasmon_eV": 12.84, "interband_onset_eV": null, "reflectance_percent": {"450 nm": 58, "550 nm": 59, "633 nm": 60, "650 nm": 60}, "permittivity_at_633_nm": {"ε1": -3.5, "ε2": 26}, "dip_in_reflectance": {"wavelength_nm": 480, "reflectance_percent": 56}, "interband_ε2": {"0.5 eV": 53, "0.75 eV": 46, "1 eV": 43, "1.25 eV": 43, "1.5 eV": 39, "2 eV": 25, "3 eV": 18, "5 eV": 5.9}, "plasmonic_quality_−ε1/ε2_at_633_nm": 0.14, "colour_CIELAB": {"L*": 81, "a*": 0, "b*": 1, "C*": 1}, "sunlight_absorbed_by_an_opaque_piece_percent": 38, "daylight_through_a_10_nm_film_percent": 18, "absorption_of_a_small_sphere_in_water_um2_per_um3": {"400 to 700 nm": 12, "700 to 1350 nm": 3.7}, "mean_interband_ε2_from_800_to_2500_nm": 44}, "ground_state": {"method": "r²SCAN", "program": "our DFT code", "energy_above_hull_meV_per_atom": 18, "magnetic_order_without_4f_moments": "none"}, "notes_on_the_results": {"notes": ["The mean ε₁ first rises through zero at 0.68 eV, but with an ε₂ of 49 that is too damped to count as a plasmon. The lowest zero that is sharp, or has little loss, is the plasmon at 12.84 eV.", "The mean ε₂ of the transitions between bands is already over 1 at 0.3 eV, the lowest energy that is looked at, so no onset is given. A clear window, in which it stays under 1 just above the plasmon, is looked for only where the plasmon lies under 5 eV.", "The absorption of a small sphere of it in water has no strong, clear peak between 0.5 and 5 eV, but rises to 74 μm² per μm³ by 5 eV. The sphere's plasmon needs ε₁ near −3.5 and a small ε₂."]}, "run_times": {"this_property": ["Our DFT code, r²SCAN single point with independent-particle optics (29 atoms, 5×5×5 k-mesh, 348 bands, k·p interpolation between the k-points): 2.2 min on 4 vCPUs (AMD EPYC)."]}}